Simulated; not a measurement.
{"formula": "Sr3AsBrCl2", "space_group": "P4/mmm", "property": "electric field gradients and quadrupole couplings", "method": {"name": "r²SCAN+rVV10", "program": "dft", "known_error": "In our tests on 74 crystals, 83 quadrupole couplings of various elements lay typically 10% from the measured ones, and within 25% four times in five, though small ones can be far off."}, "notes": ["The gradients are for atoms at rest. Vzz is the tensor's principal value of largest size. A coupling is the size of eQVzz/h, for the isotope's tabulated quadrupole moment Q (Stone, IAEA, INDC(NDS)-0833, 2021). A site's number counts its element's sites in the structure's order.", "The remaining notes are on the crystal's structure and ground state.", "The gap in r²SCAN+rVV10 is typically 20 to 30% too narrow, by our tests."], "structure": {"cell": {"a": 6.149, "c": 6.033}, "sites": [["Sr", "1a", 0, 0, 0], ["Sr", "2e", 0, 0.5, 0.5], ["As", "1b", 0, 0, 0.5], ["Br", "1d", 0.5, 0.5, 0.5], ["Cl", "2f", 0, 0.5, 0]], "relaxed_in": "r²SCAN+rVV10", "starting_structure": "a calculated one from the Open Quantum Materials Database"}, "values": {"sites": {"Sr1": {"Vzz_1e21_V_per_m2": -12.2, "asymmetry": 0.0, "isotope": "87Sr", "quadrupole_coupling_size_MHz": 90.1, "highest_NQR_line_MHz": 15.0}, "Sr2": {"Vzz_1e21_V_per_m2": -9.36, "asymmetry": 0.04, "isotope": "87Sr", "quadrupole_coupling_size_MHz": 69.0, "highest_NQR_line_MHz": 11.5}, "As": {"Vzz_1e21_V_per_m2": -1.56, "asymmetry": 0.0, "isotope": "75As", "quadrupole_coupling_size_MHz": 11.7, "highest_NQR_line_MHz": 5.87}, "Br": {"Vzz_1e21_V_per_m2": -7.71, "asymmetry": 0.0, "isotope": "79Br", "quadrupole_coupling_size_MHz": 57.6, "highest_NQR_line_MHz": 28.8}, "Cl": {"Vzz_1e21_V_per_m2": -4.12, "asymmetry": 0.09, "Vzz_axis": "at right angles to c", "isotope": "35Cl", "quadrupole_coupling_size_MHz": 8.13, "highest_NQR_line_MHz": 4.07}}}, "ground_state": {"method": "r²SCAN+rVV10", "program": "dft", "energy_above_hull_meV_per_atom": 22, "magnetic_order": "none"}, "notes_on_the_results": {"notes": ["Among the atoms of Cl, Vzz lies along 2 different directions.", "By Löwdin's projections, Cl's p orbital along the axis of Vzz holds 1.88 electrons, and the two across it 1.81 each on average. These counts move charge from anions to cations, so they compare only between sites with like neighbours, and to about 0.03 electron. In our tests an imbalance of under 0.2 electron followed the gradient poorly."]}, "run_times": {"this_property": ["r²SCAN+rVV10 single point with electric field gradients (7 atoms, 180 k-points): 15 s on 4 vCPUs (Intel Xeon).", "r²SCAN+rVV10 single point (7 atoms, 180 k-points): 27 s on 4 vCPUs (Intel Xeon).", "Together these used 2.8 vCPU-minutes."]}}